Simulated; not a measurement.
{"series": "Core levels after adsorption of BuSH on bare silicides and aluminides", "what_changes": "the compound", "about": "These values are gathered from the members' own records, and the series may have further members that aren't given here. A pair of members is compared in the methods that have both. The methods disagree on it if two put it in opposite orders, each by more than any stated margin, and it's otherwise too close to tell if one is within that margin. Signs are counted likewise. A percentage is null where the mean size is within the margin. Agreement between methods doesn't show that they're right.", "quantities": [{"quantity": "S 2p3/2 binding energy from the Fermi level, in eV", "methods_and_checks": ["Plane-wave PAW DFT in VASP 6.6.1, as the difference of total energies with and without a core hole, corrected on a surface for the hole's periodic images. Each functional takes the same structure, which r²SCAN+rVV10 in our DFT code relaxed, mostly from a learned potential's proposal. Each element's binding energies are tied to one measured line, so the functionals' agreement on their size shows little, and it's their changes between members that test them. The runs have a frozen core, and on our test molecules r²SCAN's 2p shifts of Al, Si, P and S were on average 6 to 7% larger than all-electron PySCF's, by up to 0.6 eV, and some metals' were off by as large a share or more. A small shift whose initial- and final-state parts nearly cancel can be off by a larger one. A member with unlike atoms of an element gives the sort that its note names. Unless the quantity names an element, that atom can be of another element from one member to the next, as the one that binds comes first. Outside metals each face has its own zero, its vacuum level, so a change of binding energy between faces includes that of their potentials, and spectra wouldn't show it as it stands. Members can differ in their site and coverage, and their own records have the known errors."], "members": [{"member": "bare C54-TiSi₂(001)", "note": "2p3/2 of S in BuSH, bonded to H and C, and to Ti of the surface; its sort is unchecked against measurements", "r²SCAN": 163.97, "RPBE": 163.89, "PBEsol": 163.9}, {"member": "bare CoSi₂(111), ending in a Si–Co–Si trilayer", "note": "2p3/2 of S in BuSH, bonded to H and C, and to Co of the surface; its sort is unchecked against measurements", "r²SCAN": 163.51, "RPBE": 163.53, "PBEsol": 163.54}, {"member": "bare NiSi(010), in the setting Pnma, whose b is the shortest axis", "note": "2p3/2 of S in BuSH, bonded to H and C, and to Ni of the surface; its sort is unchecked against measurements", "r²SCAN": 163.68, "RPBE": 163.67, "PBEsol": 163.64}, {"member": "bare NiAl(110)", "note": "2p3/2 of S in BuSH, bonded to H and C, and to Ni of the surface; its sort is unchecked against measurements", "r²SCAN": 163.64, "RPBE": 163.63, "PBEsol": 163.62}, {"member": "bare RuAl(110)", "note": "2p3/2 of S in BuSH, bonded to H and C, and to 2 Ru of the surface; its sort is unchecked against measurements", "r²SCAN": 164.13, "RPBE": 164.1, "PBEsol": 164.11}], "agreement": {"margin": 0.1, "all methods": {"on_each_member's_sign": {"agree": 5, "disagree": 0}, "on_each_pair's_order": {"agree": 7, "disagree": 0, "too_close_to_tell": 3}}, "RPBE against r²SCAN": {"on_each_member's_sign": {"agree": 5, "disagree": 0}, "on_each_pair's_order": {"agree": 8, "disagree": 0, "too_close_to_tell": 2}, "mean_difference": -0.022, "mean_absolute_difference_as_percent_of_the_mean_size": 0.0, "mean_absolute_difference_in_changes_between_members_as_percent_of_their_mean_size": 14.0}, "PBEsol against r²SCAN": {"on_each_member's_sign": {"agree": 5, "disagree": 0}, "on_each_pair's_order": {"agree": 7, "disagree": 0, "too_close_to_tell": 3}, "mean_difference": -0.024, "mean_absolute_difference_as_percent_of_the_mean_size": 0.0, "mean_absolute_difference_in_changes_between_members_as_percent_of_their_mean_size": 14.0}}}, {"quantity": "shift from free BuSH's S bonded to H and C, in eV", "methods_and_checks": ["Plane-wave PAW DFT in VASP 6.6.1, as the difference of total energies with and without a core hole, corrected on a surface for the hole's periodic images. Each functional takes the same structure, which r²SCAN+rVV10 in our DFT code relaxed, mostly from a learned potential's proposal. Each element's binding energies are tied to one measured line, so the functionals' agreement on their size shows little, and it's their changes between members that test them. The runs have a frozen core, and on our test molecules r²SCAN's 2p shifts of Al, Si, P and S were on average 6 to 7% larger than all-electron PySCF's, by up to 0.6 eV, and some metals' were off by as large a share or more. A small shift whose initial- and final-state parts nearly cancel can be off by a larger one. A member with unlike atoms of an element gives the sort that its note names. Unless the quantity names an element, that atom can be of another element from one member to the next, as the one that binds comes first. Outside metals each face has its own zero, its vacuum level, so a change of binding energy between faces includes that of their potentials, and spectra wouldn't show it as it stands. Members can differ in their site and coverage, and their own records have the known errors."], "members": [{"member": "bare C54-TiSi₂(001)", "note": "2p3/2 of S in BuSH, bonded to H and C, and to Ti of the surface; counted from free BuSH's S bonded to H and C; its sort is unchecked against measurements", "r²SCAN": -1.31, "RPBE": -1.46, "PBEsol": -1.34}, {"member": "bare CoSi₂(111), ending in a Si–Co–Si trilayer", "note": "2p3/2 of S in BuSH, bonded to H and C, and to Co of the surface; counted from free BuSH's S bonded to H and C; its sort is unchecked against measurements", "r²SCAN": -0.24, "RPBE": -0.43, "PBEsol": -0.34}, {"member": "bare NiSi(010), in the setting Pnma, whose b is the shortest axis", "note": "2p3/2 of S in BuSH, bonded to H and C, and to Ni of the surface; counted from free BuSH's S bonded to H and C; its sort is unchecked against measurements", "r²SCAN": -0.65, "RPBE": -0.81, "PBEsol": -0.72}, {"member": "bare NiAl(110)", "note": "2p3/2 of S in BuSH, bonded to H and C, and to Ni of the surface; counted from free BuSH's S bonded to H and C; its sort is unchecked against measurements", "r²SCAN": -0.57, "RPBE": -0.78, "PBEsol": -0.65}, {"member": "bare RuAl(110)", "note": "2p3/2 of S in BuSH, bonded to H and C, and to 2 Ru of the surface; counted from free BuSH's S bonded to H and C; its sort is unchecked against measurements", "r²SCAN": -0.17, "RPBE": -0.34, "PBEsol": -0.18}], "agreement": {"margin": 0.1, "all methods": {"on_each_member's_sign": {"agree": 5, "disagree": 0}, "on_each_pair's_order": {"agree": 8, "disagree": 0, "too_close_to_tell": 2}}, "RPBE against r²SCAN": {"on_each_member's_sign": {"agree": 5, "disagree": 0}, "on_each_pair's_order": {"agree": 8, "disagree": 0, "too_close_to_tell": 2}, "mean_difference": -0.176, "mean_absolute_difference_as_percent_of_the_mean_size": 29.9, "mean_absolute_difference_in_changes_between_members_as_percent_of_their_mean_size": 5.6}, "PBEsol against r²SCAN": {"on_each_member's_sign": {"agree": 5, "disagree": 0}, "on_each_pair's_order": {"agree": 8, "disagree": 0, "too_close_to_tell": 2}, "mean_difference": -0.058, "mean_absolute_difference_as_percent_of_the_mean_size": 9.9, "mean_absolute_difference_in_changes_between_members_as_percent_of_their_mean_size": 8.6}}}, {"quantity": "C 1s binding energy from the Fermi level, in eV", "methods_and_checks": ["Plane-wave PAW DFT in VASP 6.6.1, as the difference of total energies with and without a core hole, corrected on a surface for the hole's periodic images. Each functional takes the same structure, which r²SCAN+rVV10 in our DFT code relaxed, mostly from a learned potential's proposal. Each element's binding energies are tied to one measured line, so the functionals' agreement on their size shows little, and it's their changes between members that test them. The runs have a frozen core, and on our test molecules r²SCAN's 2p shifts of Al, Si, P and S were on average 6 to 7% larger than all-electron PySCF's, by up to 0.6 eV, and some metals' were off by as large a share or more. A small shift whose initial- and final-state parts nearly cancel can be off by a larger one. A member with unlike atoms of an element gives the sort that its note names. Unless the quantity names an element, that atom can be of another element from one member to the next, as the one that binds comes first. Outside metals each face has its own zero, its vacuum level, so a change of binding energy between faces includes that of their potentials, and spectra wouldn't show it as it stands. Members can differ in their site and coverage, and their own records have the known errors."], "members": [{"member": "bare C54-TiSi₂(001)", "note": "1s of C in BuSH, bonded to 2 H, C and S; its sort is unchecked against measurements", "r²SCAN": 285.75, "RPBE": 285.67, "PBEsol": 285.68}, {"member": "bare CoSi₂(111), ending in a Si–Co–Si trilayer", "note": "1s of C in BuSH, bonded to 2 H, C and S; its sort is unchecked against measurements", "r²SCAN": 284.71, "RPBE": 284.73, "PBEsol": 284.77}, {"member": "bare NiSi(010), in the setting Pnma, whose b is the shortest axis", "note": "1s of C in BuSH, bonded to 2 H, C and S; its sort is unchecked against measurements", "r²SCAN": 285.4, "RPBE": 285.38, "PBEsol": 285.37}, {"member": "bare NiAl(110)", "note": "1s of C in BuSH, bonded to 2 H, C and S; its sort is unchecked against measurements", "r²SCAN": 285.24, "RPBE": 285.21, "PBEsol": 285.23}, {"member": "bare RuAl(110)", "note": "1s of C in BuSH, bonded to 2 H, C and S; its sort is unchecked against measurements", "r²SCAN": 284.99, "RPBE": 284.97, "PBEsol": 285.0}], "agreement": {"margin": 0.1, "all methods": {"on_each_member's_sign": {"agree": 5, "disagree": 0}, "on_each_pair's_order": {"agree": 10, "disagree": 0}}, "RPBE against r²SCAN": {"on_each_member's_sign": {"agree": 5, "disagree": 0}, "on_each_pair's_order": {"agree": 10, "disagree": 0}, "mean_difference": -0.026, "mean_absolute_difference_as_percent_of_the_mean_size": 0.0, "mean_absolute_difference_in_changes_between_members_as_percent_of_their_mean_size": 8.4}, "PBEsol against r²SCAN": {"on_each_member's_sign": {"agree": 5, "disagree": 0}, "on_each_pair's_order": {"agree": 10, "disagree": 0}, "mean_difference": -0.008, "mean_absolute_difference_as_percent_of_the_mean_size": 0.0, "mean_absolute_difference_in_changes_between_members_as_percent_of_their_mean_size": 12.0}}}, {"quantity": "shift from free BuSH's C bonded to 2 H, C and S, in eV", "methods_and_checks": ["Plane-wave PAW DFT in VASP 6.6.1, as the difference of total energies with and without a core hole, corrected on a surface for the hole's periodic images. Each functional takes the same structure, which r²SCAN+rVV10 in our DFT code relaxed, mostly from a learned potential's proposal. Each element's binding energies are tied to one measured line, so the functionals' agreement on their size shows little, and it's their changes between members that test them. The runs have a frozen core, and on our test molecules r²SCAN's 2p shifts of Al, Si, P and S were on average 6 to 7% larger than all-electron PySCF's, by up to 0.6 eV, and some metals' were off by as large a share or more. A small shift whose initial- and final-state parts nearly cancel can be off by a larger one. A member with unlike atoms of an element gives the sort that its note names. Unless the quantity names an element, that atom can be of another element from one member to the next, as the one that binds comes first. Outside metals each face has its own zero, its vacuum level, so a change of binding energy between faces includes that of their potentials, and spectra wouldn't show it as it stands. Members can differ in their site and coverage, and their own records have the known errors."], "members": [{"member": "bare C54-TiSi₂(001)", "note": "1s of C in BuSH, bonded to 2 H, C and S; counted from free BuSH's C bonded to 2 H, C and S; its sort is unchecked against measurements", "r²SCAN": -1.77, "RPBE": -1.88, "PBEsol": -1.8}, {"member": "bare CoSi₂(111), ending in a Si–Co–Si trilayer", "note": "1s of C in BuSH, bonded to 2 H, C and S; counted from free BuSH's C bonded to 2 H, C and S; its sort is unchecked against measurements", "r²SCAN": -1.29, "RPBE": -1.42, "PBEsol": -1.36}, {"member": "bare NiSi(010), in the setting Pnma, whose b is the shortest axis", "note": "1s of C in BuSH, bonded to 2 H, C and S; counted from free BuSH's C bonded to 2 H, C and S; its sort is unchecked against measurements", "r²SCAN": -1.16, "RPBE": -1.29, "PBEsol": -1.22}, {"member": "bare NiAl(110)", "note": "1s of C in BuSH, bonded to 2 H, C and S; counted from free BuSH's C bonded to 2 H, C and S; its sort is unchecked against measurements", "r²SCAN": -1.21, "RPBE": -1.38, "PBEsol": -1.28}, {"member": "bare RuAl(110)", "note": "1s of C in BuSH, bonded to 2 H, C and S; counted from free BuSH's C bonded to 2 H, C and S; its sort is unchecked against measurements", "r²SCAN": -1.55, "RPBE": -1.66, "PBEsol": -1.53}], "agreement": {"margin": 0.1, "all methods": {"on_each_member's_sign": {"agree": 5, "disagree": 0}, "on_each_pair's_order": {"agree": 8, "disagree": 0, "too_close_to_tell": 2}}, "RPBE against r²SCAN": {"on_each_member's_sign": {"agree": 5, "disagree": 0}, "on_each_pair's_order": {"agree": 8, "disagree": 0, "too_close_to_tell": 2}, "mean_difference": -0.13, "mean_absolute_difference_as_percent_of_the_mean_size": 9.3, "mean_absolute_difference_in_changes_between_members_as_percent_of_their_mean_size": 9.0}, "PBEsol against r²SCAN": {"on_each_member's_sign": {"agree": 5, "disagree": 0}, "on_each_pair's_order": {"agree": 8, "disagree": 0, "too_close_to_tell": 2}, "mean_difference": -0.042, "mean_absolute_difference_as_percent_of_the_mean_size": 3.6, "mean_absolute_difference_in_changes_between_members_as_percent_of_their_mean_size": 14.1}}}, {"quantity": "shift from free BuSH's C bonded to 3 H and C, in eV", "methods_and_checks": ["Plane-wave PAW DFT in VASP 6.6.1, as the difference of total energies with and without a core hole, corrected on a surface for the hole's periodic images. Each functional takes the same structure, which r²SCAN+rVV10 in our DFT code relaxed, mostly from a learned potential's proposal. Each element's binding energies are tied to one measured line, so the functionals' agreement on their size shows little, and it's their changes between members that test them. The runs have a frozen core, and on our test molecules r²SCAN's 2p shifts of Al, Si, P and S were on average 6 to 7% larger than all-electron PySCF's, by up to 0.6 eV, and some metals' were off by as large a share or more. A small shift whose initial- and final-state parts nearly cancel can be off by a larger one. A member with unlike atoms of an element gives the sort that its note names. Unless the quantity names an element, that atom can be of another element from one member to the next, as the one that binds comes first. Outside metals each face has its own zero, its vacuum level, so a change of binding energy between faces includes that of their potentials, and spectra wouldn't show it as it stands. Members can differ in their site and coverage, and their own records have the known errors."], "members": [{"member": "bare C54-TiSi₂(001)", "note": "1s of C in BuSH, bonded to 3 H and C; counted from free BuSH's C bonded to 3 H and C; its sort is unchecked against measurements", "r²SCAN": -1.41, "RPBE": -1.53, "PBEsol": -1.47}, {"member": "bare CoSi₂(111), ending in a Si–Co–Si trilayer", "note": "1s of C in BuSH, bonded to 3 H and C; counted from free BuSH's C bonded to 3 H and C; its own record has a doubt; its sort is unchecked against measurements. With a hole in every cell the work function is under 2 eV, so the species probably draws too many electrons.", "r²SCAN": -0.6, "RPBE": -0.59, "PBEsol": -0.62}, {"member": "bare NiSi(010), in the setting Pnma, whose b is the shortest axis", "note": "1s of C in BuSH, bonded to 3 H and C; counted from free BuSH's C bonded to 3 H and C; its own record has a doubt; its sort is unchecked against measurements. With a hole in every cell the work function is under 2 eV, so the species probably draws too many electrons.", "r²SCAN": -1.17, "RPBE": -1.27, "PBEsol": -1.25}, {"member": "bare NiAl(110)", "note": "1s of C in BuSH, bonded to 3 H and C; counted from free BuSH's C bonded to 3 H and C; its own record has a doubt; its sort is unchecked against measurements. With a hole in every cell the work function is under 2 eV, so the species probably draws too many electrons.", "r²SCAN": -0.86, "RPBE": -0.92, "PBEsol": -0.91}, {"member": "bare RuAl(110)", "note": "1s of C in BuSH, bonded to 3 H and C; counted from free BuSH's C bonded to 3 H and C; its sort is unchecked against measurements", "r²SCAN": -1.35, "RPBE": -1.49, "PBEsol": -1.4}], "agreement": {"margin": 0.1, "all methods": {"on_each_member's_sign": {"agree": 5, "disagree": 0}, "on_each_pair's_order": {"agree": 9, "disagree": 0, "too_close_to_tell": 1}}, "RPBE against r²SCAN": {"on_each_member's_sign": {"agree": 5, "disagree": 0}, "on_each_pair's_order": {"agree": 9, "disagree": 0, "too_close_to_tell": 1}, "mean_difference": -0.082, "mean_absolute_difference_as_percent_of_the_mean_size": 8.0, "mean_absolute_difference_in_changes_between_members_as_percent_of_their_mean_size": 17.1}, "PBEsol against r²SCAN": {"on_each_member's_sign": {"agree": 5, "disagree": 0}, "on_each_pair's_order": {"agree": 9, "disagree": 0, "too_close_to_tell": 1}, "mean_difference": -0.052, "mean_absolute_difference_as_percent_of_the_mean_size": 4.8, "mean_absolute_difference_in_changes_between_members_as_percent_of_their_mean_size": 6.2}}}, {"quantity": "shift from free BuSH's C bonded to 2 H and 2 C, in eV", "methods_and_checks": ["Plane-wave PAW DFT in VASP 6.6.1, as the difference of total energies with and without a core hole, corrected on a surface for the hole's periodic images. Each functional takes the same structure, which r²SCAN+rVV10 in our DFT code relaxed, mostly from a learned potential's proposal. Each element's binding energies are tied to one measured line, so the functionals' agreement on their size shows little, and it's their changes between members that test them. The runs have a frozen core, and on our test molecules r²SCAN's 2p shifts of Al, Si, P and S were on average 6 to 7% larger than all-electron PySCF's, by up to 0.6 eV, and some metals' were off by as large a share or more. A small shift whose initial- and final-state parts nearly cancel can be off by a larger one. A member with unlike atoms of an element gives the sort that its note names. Unless the quantity names an element, that atom can be of another element from one member to the next, as the one that binds comes first. Outside metals each face has its own zero, its vacuum level, so a change of binding energy between faces includes that of their potentials, and spectra wouldn't show it as it stands. Members can differ in their site and coverage, and their own records have the known errors."], "members": [{"member": "bare C54-TiSi₂(001)", "note": "1s of C in BuSH, bonded to 2 H and 2 C; counted from free BuSH's C bonded to 2 H and 2 C (the mean of 2 such atoms, at 290.67 eV in r²SCAN); its own record has a doubt; its sort is unchecked against measurements. With a hole in every cell the work function is under 2 eV, so the species probably draws too many electrons.", "r²SCAN": -1.11, "RPBE": -1.21, "PBEsol": -1.17}, {"member": "bare CoSi₂(111), ending in a Si–Co–Si trilayer", "note": "1s of C in BuSH, bonded to 2 H and 2 C; counted from free BuSH's C bonded to 2 H and 2 C (the mean of 2 such atoms, at 290.67 eV in r²SCAN); its own record has a doubt; its sort is unchecked against measurements. With a hole in every cell the work function is under 2 eV, so the species probably draws too many electrons.", "r²SCAN": -0.66, "RPBE": -0.73, "PBEsol": -0.72}, {"member": "bare NiSi(010), in the setting Pnma, whose b is the shortest axis", "note": "1s of C in BuSH, bonded to 2 H and 2 C; counted from free BuSH's C bonded to 2 H and 2 C (the mean of 2 such atoms, at 290.67 eV in r²SCAN); its own record has a doubt; its sort is unchecked against measurements. With a hole in every cell the work function is under 2 eV, so the species probably draws too many electrons.", "r²SCAN": -0.89, "RPBE": -0.98, "PBEsol": -0.95}, {"member": "bare NiAl(110)", "note": "1s of C in BuSH, bonded to 2 H and 2 C; counted from free BuSH's C bonded to 2 H and 2 C (the mean of 2 such atoms, at 290.67 eV in r²SCAN); its own record has a doubt; its sort is unchecked against measurements. With a hole in every cell the work function is under 2 eV, so the species probably draws too many electrons.", "r²SCAN": -0.71, "RPBE": -0.82, "PBEsol": -0.78}, {"member": "bare RuAl(110)", "note": "1s of C in BuSH, bonded to 2 H and 2 C; counted from free BuSH's C bonded to 2 H and 2 C (the mean of 2 such atoms, at 290.67 eV in r²SCAN); its own record has a doubt; its sort is unchecked against measurements. With a hole in every cell the work function is under 2 eV, so the species probably draws too many electrons.", "r²SCAN": -0.49, "RPBE": -0.58, "PBEsol": -0.54}], "agreement": {"margin": 0.1, "all methods": {"on_each_member's_sign": {"agree": 5, "disagree": 0}, "on_each_pair's_order": {"agree": 9, "disagree": 0, "too_close_to_tell": 1}}, "RPBE against r²SCAN": {"on_each_member's_sign": {"agree": 5, "disagree": 0}, "on_each_pair's_order": {"agree": 9, "disagree": 0, "too_close_to_tell": 1}, "mean_difference": -0.092, "mean_absolute_difference_as_percent_of_the_mean_size": 11.9, "mean_absolute_difference_in_changes_between_members_as_percent_of_their_mean_size": 6.1}, "PBEsol against r²SCAN": {"on_each_member's_sign": {"agree": 5, "disagree": 0}, "on_each_pair's_order": {"agree": 9, "disagree": 0, "too_close_to_tell": 1}, "mean_difference": -0.06, "mean_absolute_difference_as_percent_of_the_mean_size": 7.8, "mean_absolute_difference_in_changes_between_members_as_percent_of_their_mean_size": 2.7}}}, {"quantity": "shift from the substrate's own line, of a surface atom that the species has changed, in eV", "methods_and_checks": ["Plane-wave PAW DFT in VASP 6.6.1, as the difference of total energies with and without a core hole, corrected on a surface for the hole's periodic images. Each functional takes the same structure, which r²SCAN+rVV10 in our DFT code relaxed, mostly from a learned potential's proposal. Each element's binding energies are tied to one measured line, so the functionals' agreement on their size shows little, and it's their changes between members that test them. The runs have a frozen core, and on our test molecules r²SCAN's 2p shifts of Al, Si, P and S were on average 6 to 7% larger than all-electron PySCF's, by up to 0.6 eV, and some metals' were off by as large a share or more. A small shift whose initial- and final-state parts nearly cancel can be off by a larger one. A member with unlike atoms of an element gives the sort that its note names. Unless the quantity names an element, that atom can be of another element from one member to the next, as the one that binds comes first. Outside metals each face has its own zero, its vacuum level, so a change of binding energy between faces includes that of their potentials, and spectra wouldn't show it as it stands. Members can differ in their site and coverage, and their own records have the known errors."], "members": [{"member": "bare C54-TiSi₂(001)", "note": "2p3/2 of surface Ti bonded to 8 Si, and to S of the species; its sort is unchecked against measurements", "r²SCAN": 0.51, "RPBE": 0.47, "PBEsol": 0.47}, {"member": "bare CoSi₂(111), ending in a Si–Co–Si trilayer", "note": "2p3/2 of surface Co bonded to 7 Si, and to S of the species; its sort is unchecked against measurements", "r²SCAN": -0.15, "RPBE": -0.17, "PBEsol": -0.15}, {"member": "bare NiSi(010), in the setting Pnma, whose b is the shortest axis", "note": "2p3/2 of surface Ni bonded to 4 Si, and to S of the species; its sort is unchecked against measurements", "r²SCAN": -0.65, "RPBE": -0.63, "PBEsol": -0.61}, {"member": "bare NiAl(110)", "note": "2p3/2 of surface Ni bonded to 6 Al and 4 Ni, and to S of the species; its sort is unchecked against measurements", "r²SCAN": -0.07, "RPBE": -0.09, "PBEsol": -0.09}, {"member": "bare RuAl(110)", "note": "3d5/2 of surface Ru bonded to 6 Al and 4 Ru, and to S of the species; its sort is unchecked against measurements", "r²SCAN": 0.23, "RPBE": 0.2, "PBEsol": 0.2}], "agreement": {"margin": 0.1, "all methods": {"on_each_member's_sign": {"agree": 4, "disagree": 0, "too_close_to_tell": 1}, "on_each_pair's_order": {"agree": 9, "disagree": 0, "too_close_to_tell": 1}}, "RPBE against r²SCAN": {"on_each_member's_sign": {"agree": 4, "disagree": 0, "too_close_to_tell": 1}, "on_each_pair's_order": {"agree": 9, "disagree": 0, "too_close_to_tell": 1}, "mean_difference": -0.018, "mean_absolute_difference_as_percent_of_the_mean_size": 8.1, "mean_absolute_difference_in_changes_between_members_as_percent_of_their_mean_size": 4.8}, "PBEsol against r²SCAN": {"on_each_member's_sign": {"agree": 4, "disagree": 0, "too_close_to_tell": 1}, "on_each_pair's_order": {"agree": 9, "disagree": 0, "too_close_to_tell": 1}, "mean_difference": -0.01, "mean_absolute_difference_as_percent_of_the_mean_size": 8.1, "mean_absolute_difference_in_changes_between_members_as_percent_of_their_mean_size": 7.0}}}]}